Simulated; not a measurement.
{"series": "cyclo[C(CH3)(SiH2)CHCHCHCH]* → (MeCp)* + SiH2* (MeCp is methylcyclopentadienyl, C6H7), on the clean faces of conductors", "what_changes": "the face", "about": "These values are gathered from the members' own records, and the series may have further members that aren't given here. A pair of members is compared in the methods that have both. The methods disagree on it if two put it in opposite orders, each by more than any stated margin, and it's otherwise too close to tell if one is within that margin. Signs are counted likewise. A percentage is null where the mean size is within the margin. Agreement between methods doesn't show that they're right.", "quantities": [{"quantity": "the reaction's energy, in eV", "methods_and_checks": ["Plane-wave PAW DFT. rev-vdW-DF2 made the structures and vibrations, from starts that learned potentials proposed, and r²SCAN+rVV10, optB88-vdW and RPBE are single points on those structures. optB88-vdW is close kin to rev-vdW-DF2, so their agreement shows little, and RPBE has no dispersion, so it binds large fragments too weakly. A star marks what is adsorbed. Each fragment is alone in its cell on a clean face, where a film that grows is crowded and rough. Energies are electronic, with no zero-point energy unless they say so. Against 9 binding energies of H, O and small molecules on Ru, Rh and Ir, derived from measurements, the mean absolute error was 0.33 eV (29% of the mean size) in rev-vdW-DF2, 0.49 (43%) in r²SCAN+rVV10, 0.33 (29%) in optB88-vdW and 0.29 (25%) in RPBE. In rev-vdW-DF2, all of them were too strong. RPBE's error is mostly that of NH₃ and two alkanes, which it binds too weakly or not at all. In rev-vdW-DF2, 7 differences between them of over 0.2 eV (0.61 on average) were 25% off, and 100% had the right sign. So rev-vdW-DF2 missed our pass mark (0.2 eV and 25%, with differences under 50% off and 85% right in sign). Trends between faces are barely tested. No measured case had a halogen, a precursor or a large ligand, or was on Mo or a compound."], "members": [{"member": "HfSi(210)", "rev-vdW-DF2": -0.83, "r²SCAN+rVV10": -0.85, "optB88-vdW": -0.92, "RPBE": -1.07}, {"member": "PtSi(011)", "rev-vdW-DF2": 0.33, "r²SCAN+rVV10": 0.25, "optB88-vdW": 0.39, "RPBE": 0.18}, {"member": "ScSi(010)", "rev-vdW-DF2": -1.25, "r²SCAN+rVV10": -1.33, "optB88-vdW": -1.18, "RPBE": -1.19}, {"member": "ZrSi₂(021)", "rev-vdW-DF2": -0.42, "r²SCAN+rVV10": -0.46, "optB88-vdW": -0.42, "RPBE": -0.52}], "agreement": {"margin": 0.05, "all methods but RPBE": {"on_each_member's_sign": {"agree": 4, "disagree": 0}, "on_each_pair's_order": {"agree": 6, "disagree": 0}}, "all methods": {"on_each_member's_sign": {"agree": 4, "disagree": 0}, "on_each_pair's_order": {"agree": 6, "disagree": 0}}, "r²SCAN+rVV10 against rev-vdW-DF2": {"on_each_member's_sign": {"agree": 4, "disagree": 0}, "on_each_pair's_order": {"agree": 6, "disagree": 0}, "mean_difference": -0.055, "mean_absolute_difference_as_percent_of_the_mean_size": 7.8, "mean_absolute_difference_in_changes_between_members_as_percent_of_their_mean_size": 4.3}, "optB88-vdW against rev-vdW-DF2": {"on_each_member's_sign": {"agree": 4, "disagree": 0}, "on_each_pair's_order": {"agree": 6, "disagree": 0}, "mean_difference": 0.01, "mean_absolute_difference_as_percent_of_the_mean_size": 7.8, "mean_absolute_difference_in_changes_between_members_as_percent_of_their_mean_size": 10.5}, "RPBE against rev-vdW-DF2": {"on_each_member's_sign": {"agree": 4, "disagree": 0}, "on_each_pair's_order": {"agree": 6, "disagree": 0}, "mean_difference": -0.108, "mean_absolute_difference_as_percent_of_the_mean_size": 19.4, "mean_absolute_difference_in_changes_between_members_as_percent_of_their_mean_size": 18.4}}}, {"quantity": "the barrier, as the rise from the reactants to the highest of them, the top and the products, in eV", "methods_and_checks": ["Plane-wave PAW DFT. rev-vdW-DF2 made the structures and vibrations, from starts that learned potentials proposed, and r²SCAN+rVV10, optB88-vdW and RPBE are single points on those structures. optB88-vdW is close kin to rev-vdW-DF2, so their agreement shows little, and RPBE has no dispersion, so it binds large fragments too weakly. A star marks what is adsorbed. Each fragment is alone in its cell on a clean face, where a film that grows is crowded and rough. Energies are electronic, with no zero-point energy unless they say so. Against 15 barriers of small molecules on Ru, Rh, Ir and NiAl, derived from measurements (three are those of functionals that match molecular beams, one of them RPBE), the mean absolute error was 0.41 eV (46% of the mean size) in rev-vdW-DF2, 0.50 (55%) in r²SCAN+rVV10, 0.35 (39%) in optB88-vdW and 0.16 (18%) in RPBE. On average rev-vdW-DF2 put the 7 from the gas 0.56 eV (77%) too low, the 5 splittings on the surface 0.29 eV (31%) too low and the 3 recombinations 0.28 eV (22%) too high. In rev-vdW-DF2, 29 differences between them of over 0.2 eV (0.87 on average) were 58% off, and 86% had the right sign. So rev-vdW-DF2 missed our pass mark (0.2 eV and 25%, with differences under 50% off and 85% right in sign). RPBE met it. Trends between faces are barely tested. No measured case had a halogen, a precursor or a large ligand, or was on Mo or a silicide."], "members": [{"member": "HfSi(210)", "rev-vdW-DF2": 0.37, "r²SCAN+rVV10": 0.39, "optB88-vdW": 0.25, "RPBE": 0.02}, {"member": "PtSi(011)", "rev-vdW-DF2": 1.06, "r²SCAN+rVV10": 1.22, "optB88-vdW": 1.04, "RPBE": 0.92}, {"member": "ScSi(010)", "rev-vdW-DF2": 0.38, "r²SCAN+rVV10": 0.43, "optB88-vdW": 0.39, "RPBE": 0.28}, {"member": "ZrSi₂(021)", "rev-vdW-DF2": 0.74, "r²SCAN+rVV10": 0.79, "optB88-vdW": 0.76, "RPBE": 0.65}], "agreement": {"margin": 0.05, "all methods but RPBE": {"on_each_member's_sign": {"agree": 4, "disagree": 0}, "on_each_pair's_order": {"agree": 5, "disagree": 0, "too_close_to_tell": 1}}, "all methods": {"on_each_member's_sign": {"agree": 3, "disagree": 0, "too_close_to_tell": 1}, "on_each_pair's_order": {"agree": 5, "disagree": 0, "too_close_to_tell": 1}}, "r²SCAN+rVV10 against rev-vdW-DF2": {"on_each_member's_sign": {"agree": 4, "disagree": 0}, "on_each_pair's_order": {"agree": 5, "disagree": 0, "too_close_to_tell": 1}, "mean_difference": 0.07, "mean_absolute_difference_as_percent_of_the_mean_size": 11.0, "mean_absolute_difference_in_changes_between_members_as_percent_of_their_mean_size": 17.3}, "optB88-vdW against rev-vdW-DF2": {"on_each_member's_sign": {"agree": 4, "disagree": 0}, "on_each_pair's_order": {"agree": 5, "disagree": 0, "too_close_to_tell": 1}, "mean_difference": -0.0275, "mean_absolute_difference_as_percent_of_the_mean_size": 6.7, "mean_absolute_difference_in_changes_between_members_as_percent_of_their_mean_size": 18.5}, "RPBE against rev-vdW-DF2": {"on_each_member's_sign": {"agree": 3, "disagree": 0, "too_close_to_tell": 1}, "on_each_pair's_order": {"agree": 5, "disagree": 0, "too_close_to_tell": 1}, "mean_difference": -0.17, "mean_absolute_difference_as_percent_of_the_mean_size": 26.7, "mean_absolute_difference_in_changes_between_members_as_percent_of_their_mean_size": 33.7}}}]}